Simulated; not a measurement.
{"formula": "CrFeP", "space_group": "P-62m", "property": "band gap", "method": {"name": "HSE06, without phonons or spin–orbit coupling", "program": "dft", "known_error": "In our tests HSE06 closed several narrow gaps, of up to 0.3 eV, and an optical one of 0.75 eV. A zero can also be false where the real crystal has a lower symmetry."}, "notes": ["The run keeps the crystal's symmetry, so it could miss a gap that needs orbitals or charges to order.", "The remaining notes are on the crystal's structure and ground state.", "r²SCAN puts the magnetic metals Cr, Fe and Co too low in energy beside many of their compounds, so one that has been made can seem unstable, most of all where that element is among its competing phases.", "A non-collinear magnetic order, of which none was calculated, may be lower.", "r²SCAN can give a metal moments that are too large, or that the real one lacks, and can choose the wrong order.", "r²SCAN's large moments on Cr made several metals' volumes over 5% too large in our tests."], "caution": "The crystal's structure or ground state is in some doubt; see the notes after the results.", "structure": {"cell": {"a": 5.813, "c": 3.548}, "sites": [["Cr", "3f", 0.4135, 0, 0], ["Fe", "3g", 0.7501, 0, 0.5], ["P", "1a", 0, 0, 0], ["P", "2d", "1/3", "2/3", 0.5]], "relaxed_in": "r²SCAN", "starting_structure": "a calculated one from the Open Quantum Materials Database"}, "values": {"band_gap_eV": 0.0}, "ground_state": {"method": "r²SCAN", "program": "dft", "energy_above_hull_meV_per_atom": 53, "band_gap_eV": 0.0, "magnetic_order": "antiferromagnetic"}, "notes_on_the_results": {"notes": ["The remaining notes are on the crystal's structure and ground state.", "The crystal lies 53 meV per atom above another structure of this formula, a measured one (COD 9013159) in space group Pnma.", "In its magnetic order, a distortion shifts atoms by up to 0.04 Å, which is averaged out in the structure that is given."]}, "run_times": {"this_property": ["HSE06 single point with band energies (18 atoms, 72 k-points, bands at 12 k-points, spin-polarised): 3.3 min on 16 vCPUs (AMD EPYC).", "HSE06 single point (18 atoms, 72 k-points, spin-polarised): 2.9 min on 16 vCPUs (AMD EPYC).", "Together these used 1.7 vCPU-hours."]}}